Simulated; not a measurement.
{"material": "amorphous Ge₂₂Sb₂₂Se₅₆", "nominal_atomic_percent": {"Ge": 22.0, "Sb": 22.0, "Se": 56.0}, "how_its_cells_were_made": "A learned potential (a NEP) cooled 6 melts of about 100 atoms (starting temperature 1200 K) at 0.7 K/ps, under 0.3 GPa, and another, PET-MAD, annealed them. VASP, in r²SCAN+rVV10 without spin, then relaxed each glass's atoms and volume at 0 K. The melts were cooled under a load, which was chosen to bring six trial glasses near their measured densities. So fast a quench leaves more disorder than a real glass has, and the composition may really crystallise or unmix.", "cell": "Number 2 of 6. One cell's values scatter about the glass's.", "atoms_in_the_cell": {"Ge": 22, "Sb": 22, "Se": 56}, "structure": {"method": "A learned potential's quench, last relaxed in r²SCAN+rVV10 by our DFT code.", "cubic_cell_side_angstrom": 14.287, "positions_angstrom": {"Ge": [[10.13, 0.35, 13.0], [0.48, 8.04, 8.81], [2.54, 3.07, 4.49], [10.01, 11.09, 14.07], [7.16, 9.81, 5.99], [11.48, 13.69, 7.57], [3.02, 3.91, 0.78], [7.81, 5.15, 6.42], [10.1, 6.86, 4.81], [0.36, 9.16, 3.91], [1.75, 5.81, 6.3], [9.2, 4.09, 2.86], [1.35, 11.18, 2.94], [13.76, 9.99, 0.37], [0.95, 10.87, 7.62], [8.32, 13.52, 1.62], [11.6, 3.88, 12.51], [0.39, 2.41, 5.74], [10.24, 6.56, 14.2], [12.06, 7.28, 11.33], [3.08, 13.47, 9.95], [0.67, 12.91, 6.31]], "Sb": [[5.95, 2.64, 4.51], [13.67, 4.41, 9.3], [7.96, 11.94, 8.69], [2.54, 13.24, 13.53], [3.07, 9.54, 6.37], [5.77, 5.34, 13.45], [4.81, 4.5, 8.88], [13.95, 3.19, 1.67], [12.84, 0.76, 10.98], [7.83, 8.22, 9.03], [5.8, 12.18, 3.44], [6.22, 13.9, 12.36], [13.88, 0.98, 3.47], [10.63, 9.47, 4.48], [8.08, 1.57, 8.13], [13.01, 9.39, 6.13], [2.76, 8.41, 0.6], [13.53, 10.59, 9.72], [4.14, 8.58, 11.04], [8.19, 9.17, 0.17], [11.53, 3.34, 5.81], [6.25, 2.86, 11.82]], "Se": [[9.27, 12.52, 12.29], [1.58, 2.08, 0.24], [3.11, 5.43, 13.25], [3.34, 10.79, 1.69], [2.15, 12.81, 4.43], [6.09, 11.73, 6.89], [1.36, 0.66, 7.25], [12.63, 12.73, 5.66], [0.26, 6.46, 10.67], [5.59, 6.45, 10.62], [6.25, 7.84, 6.97], [14.01, 12.1, 1.44], [10.39, 12.37, 1.77], [11.39, 5.26, 3.52], [7.65, 14.06, 3.8], [7.94, 6.13, 4.0], [6.37, 14.07, 9.65], [2.87, 11.13, 9.05], [10.14, 1.69, 11.09], [1.79, 4.06, 8.23], [12.51, 6.14, 13.72], [9.38, 9.78, 6.91], [8.63, 1.22, 0.37], [9.02, 4.6, 0.36], [9.24, 13.5, 6.79], [4.24, 4.59, 5.22], [7.37, 3.93, 9.65], [5.29, 3.72, 1.28], [11.61, 12.55, 9.64], [11.38, 1.54, 3.94], [6.49, 12.19, 0.87], [10.0, 6.13, 7.07], [12.42, 0.22, 13.55], [9.03, 7.67, 12.46], [4.92, 8.82, 13.5], [4.25, 0.95, 13.47], [1.65, 4.7, 2.68], [7.05, 9.88, 3.61], [11.8, 8.96, 8.85], [14.03, 3.16, 11.55], [5.8, 1.43, 6.84], [10.9, 5.22, 10.53], [6.39, 9.91, 10.41], [12.0, 10.19, 13.1], [3.93, 1.35, 3.53], [8.95, 2.87, 5.79], [10.07, 8.14, 1.66], [11.95, 1.67, 7.99], [0.95, 13.39, 11.45], [3.98, 2.82, 10.6], [2.86, 7.44, 7.96], [13.68, 6.85, 6.87], [13.71, 8.16, 1.93], [4.26, 12.09, 11.89], [1.21, 9.48, 13.08], [2.41, 7.99, 4.3]]}}, "density": {"method": "The volume that VASP's r²SCAN+rVV10 gave after the learned potential's quench.", "known_error": "It was about 4% under the measured density in 32 chalcogenide glasses and films.", "g_per_cm3": 4.95}, "thermal_conductivity": {"method": "Calculated by the harmonic theory of Allen and Feldman, in r²SCAN+rVV10 without spin, by our plane-wave PAW DFT code. That relaxed the cell's atoms again at its volume, to 0.003 eV/Å, and found its force constants by perturbation theory, at 300 eV and Γ. They were interpolated to 4×4×4 wavevectors, with the long-ranged forces of the Born charges. A mode's diffusivity sums its couplings to the others by the heat flux, and we gave that sum's delta function a Gaussian's standard deviation of 0.37 meV, which is four spacings of the lower half of the modes. The modes have Bose–Einstein statistics, and the structure is frozen at every temperature. Anharmonicity, the long free paths of sound waves, any electrons' heat and a film's interfaces are left out.", "known_error": "It usually reads low, and it failed its check on changes. For about 35 chalcogenide glasses and films at room temperature, it gave a median of about 0.75 of the measured value, and 0.6 to 1.15 for eight in ten. Most bulk selenides read about 0.7, as did Ge₂Sb₂Te₅, the best-measured film, while one laboratory's films and two Te-rich glasses mostly read high. It followed the changes among bulk Ge–Ga–Se glasses, but among like tellurides it did worse than assuming none. Other temperatures are unchecked, and many such glasses soften or crystallise below 600 K.", "cautions": ["Some of these results are doubtful; see the notes after them."], "at_300_k_w_per_m_k": 0.176, "along_x_y_and_z_at_300_k_w_per_m_k": [0.175, 0.18, 0.172], "by_temperature_w_per_m_k": {"100 K": 0.16, "150 K": 0.169, "200 K": 0.173, "250 K": 0.175, "300 K": 0.176, "400 K": 0.177, "500 K": 0.177, "600 K": 0.178}, "notes_on_the_results": {"cautions": ["In this cell, some interpolated modes away from Γ are imaginary, and are left out."]}}, "dielectric_response": {"method": "Perturbation theory in r²SCAN+rVV10 by our DFT code, on one shifted k-point, with the ions' part from the harmonic modes at Γ. One soft mode can dominate that part in a cell.", "known_error": "These weren't checked against measurements, and defect levels in a quenched cell's gap can inflate them. In 99 chalcogenide cells the electronic constant was a median 6% above that of a method in VASP, and the static one 9%. In this cell, the program warned that the k-points may be too few for this response.", "electronic_dielectric_constant": 11.4, "static_dielectric_constant": 32.7, "mean_born_charges_e": {"Ge": 2.26, "Sb": 2.68, "Se": -1.94}}, "run_times": ["r²SCAN+rVV10 relaxation, perturbation theory with a field and Allen–Feldman sums in our DFT code (100 atoms): 808 s on 16 vCPUs (AMD EPYC)."]}